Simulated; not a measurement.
{"formula": "YCrO4F", "space_group": "C2/m", "property": "electronic permittivity and Born charges", "method": {"name": "HSE06 perturbation theory, with the ions held, on the structure from r²SCAN", "program": "dft", "known_error": "In our tests of HSE06 on 19 crystals without moments, the electronic permittivity was typically 2% from the measured one, and at worst 35% too low."}, "notes": ["The indices and the reflectance, at normal incidence, hold well below the gap and above the vibrations, and the polarisability is by Clausius and Mossotti's relation. A single permittivity is a mean over directions, and the single index and the reflectance follow from the mean electronic permittivity. The principal indices are listed lowest first, and the birefringence is their spread.", "Tensors have x along a and y in the plane of a and b, and a Born tensor is that of the atom at its site's listed position, with a row for each direction of the field. An element's sites are numbered in the structure's order.", "The structure's stability wasn't tested in HSE06.", "The remaining notes are on the crystal's structure and ground state.", "In a chromate or an alkali metal's vanadate, the gap in r²SCAN can be too wide, as four were by 15 to 23% in our tests."], "structure": {"cell": {"a": 9.204, "b": 7.156, "c": 6.625, "beta": 106.63}, "sites": [["Y", "4i", 0.2046, 0, 0.1053], ["Cr", "4i", 0.3499, 0, 0.7225], ["O", "4i", 0.2594, 0, 0.476], ["O", "4i", 0.4697, 0, 0.2462], ["O", "8j", 0.1983, 0.3185, 0.153], ["F", "4i", 0.0143, 0, 0.8197]], "relaxed_in": "r²SCAN", "starting_structure": "a calculated one from the Alexandria database"}, "values": {"electronic_permittivity": 3.14, "refractive_index": 1.77, "principal_refractive_indices": [1.75, 1.753, 1.816], "birefringence": 0.066, "reflectance_below_the_gap": 0.078, "electronic_polarisability_Å3_per_formula_unit": 10.4, "electronic_permittivity_tensor": [[3.14, 0, -0.1], [0, 3.06, 0], [-0.1, 0, 3.23]], "born_charges_e": [{"site": "Y", "mean": 4.5, "tensor": [[4.68, 0, 0.26], [0, 4.27, 0], [-0.12, 0, 4.54]]}, {"site": "Cr", "mean": 3.55, "tensor": [[3.56, 0, -0.39], [0, 3.37, 0], [-0.14, 0, 3.71]]}, {"site": "O1", "mean": -1.49, "tensor": [[-0.5, 0, -0.19], [0, -0.5, 0], [-0.39, 0, -3.47]]}, {"site": "O2", "mean": -1.5, "tensor": [[-3.4, 0, -0.63], [0, -0.45, 0], [-0.3, 0, -0.66]]}, {"site": "O3", "mean": -1.86, "tensor": [[-1.21, 0.93, 0.66], [0.86, -2.93, -1.04], [0.71, -0.76, -1.43]]}, {"site": "F", "mean": -1.34, "tensor": [[-1.92, 0, -0.37], [0, -0.82, 0], [-0.47, 0, -1.27]]}]}, "ground_state": {"method": "r²SCAN", "program": "dft", "energy_above_hull_meV_per_atom": 4, "magnetic_order": "none"}, "run_times": {"this_property": ["HSE06 single point (14 atoms, 24 k-points): 11 s on 16 vCPUs (AMD EPYC).", "HSE06 DFPT permittivity and Born charges with their ground state (14 atoms, 24 k-points, further k-points of its own for the field's response): 58 s on 16 vCPUs (AMD EPYC).", "Together these used 18 vCPU-minutes."]}}